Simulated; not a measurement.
{"formula": "Ag5Te2Se2", "space_group": "C2/m", "property": "optical response and colour of a metal", "method": {"name": "r²SCAN+rVV10", "program": "dft", "known_error": "In our tests on 21 metals, its reflectance near 633 nm missed the measured one by 4 percentage points in the median, but by 19 to 28 in copper, TiN and AuAl₂, and in an earlier test by 38 in VN."}, "notes": ["The spectrum is that of independent particles, without local fields or spin–orbit coupling. The free electrons' damping isn't calculated, but taken as 0.1 eV. The transitions between bands are smeared by 0.1 eV, and their lifetimes, which would smooth peaks and dips, are left out.", "A reflectance is a flat surface's at normal incidence, and the colour is that of its mirror reflection in daylight. They and ε are means over polarisations. The film is free-standing and has that mean ε, and the sunlight is AM1.5G. The sphere is far smaller than the wavelength, and a value for a range is a mean over photon energy. The dip is the lowest clear local minimum from 390 to 750 nm, and its place is only rough.", "r²SCAN+rVV10 puts the filled d bands of Ag too high, so any transitions from them begin too low, in a true metal by some tenths of an eV.", "The lowest plasmon is taken as the first energy at which ε₁ rises through zero with an ε₂ under 2, or under 5 if that zero is sharp. The strongest peak of energy loss can lie far higher. Over 8 eV ε₁ often grazes zero, so the plasmon can be many eV wide, and another zero could have counted. Its energy hasn't been tested against measurement."], "structure": {"cell": {"a": 17.057, "b": 4.545, "c": 5.579, "beta": 94.9}, "sites": [["Ag", "2a", 0, 0, 0], ["Ag", "4i", 0.1526, 0, 0.6819], ["Ag", "4i", 0.2995, 0, 0.9774], ["Te", "4i", 0.4535, 0, 0.286], ["Se", "4i", 0.1589, 0, 0.2159]], "relaxed_in": "r²SCAN+rVV10", "starting_structure": "a calculated one from the Alexandria database"}, "values": {"unscreened_plasma_energy_of_free_electrons_eV": 2.44, "least_unscreened_plasma_energy_over_polarisations_eV": 1.29, "polarisation_of_plasmon_and_onset": "in the direction in which the crystal conducts best", "lowest_plasmon_eV": 12.75, "interband_onset_eV": null, "reflectance_percent": {"450 nm": 37, "550 nm": 35, "633 nm": 31, "650 nm": 31}, "permittivity_at_633_nm": {"ε1": 6.4, "ε2": 8.4}, "dip_in_reflectance": {"wavelength_nm": 650, "reflectance_percent": 31}, "interband_ε2": {"0.5 eV": 25, "0.75 eV": 11, "1 eV": 11, "1.25 eV": 12, "1.5 eV": 11, "2 eV": 8.4, "3 eV": 9.4, "5 eV": 8.2}, "colour_CIELAB": {"L*": 65, "a*": -3, "b*": -4, "C*": 5}, "sunlight_absorbed_by_an_opaque_piece_percent": 61, "daylight_through_a_10_nm_film_percent": 41, "width_of_hyperbolic_range_eV": 0.0, "absorption_of_a_small_sphere_in_water_um2_per_um3": {"400 to 700 nm": 13, "700 to 1350 nm": 8.5}, "mean_interband_ε2_from_800_to_2500_nm": 13}, "ground_state": {"method": "r²SCAN+rVV10", "program": "dft", "energy_above_hull_meV_per_atom": 93, "magnetic_order": "none"}, "notes_on_the_results": {"notes": ["The free electrons' plasma energy is 2.44 eV (3.0 perpendicular to the ab plane, 2.6 along b and 1.3 along a). The plasmon is given for light polarised in the direction in which the crystal conducts best. That polarisation's ε₁ first rises through zero at 0.87 eV, but with an ε₂ of 14 that is too damped to count as a plasmon. The lowest zero that is sharp, or has little loss, is the plasmon at 12.75 eV.", "Up to 8 eV, the mean ε₂ of the transitions between bands has a local peak of 10 at 2.5 eV. For light polarised in the direction in which the crystal conducts best, the ε₂ of the transitions between bands is already over 1 at 0.3 eV, the lowest energy that is looked at, so no onset is given. A clear window, in which it stays under 1 just above the plasmon, is looked for only where the plasmon lies under 5 eV.", "At 633 nm, by axis, ε is 4.5 + 3.7i along b, 6.1 + 8.7i at 32° from c and 8.6 + 13i at 37° from a. Depending on the polarisation, the reflectance runs from 20 to 42%, a contrast of 22 points.", "Between 0.5 and 5 eV, a small sphere of it in water absorbs with its most prominent peak at 1.53 eV, where its cross-section for each volume is 12 μm² per μm³ and ε is 0.99 + 6.3i for the polarisation that absorbs most. By 5 eV that cross-section has risen further, to 48. The sphere's plasmon needs ε₁ near −3.5 and a small ε₂.", "From 4.97 eV to 7.05 eV, ε₁ is negative for one polarisation and positive for another, and that is the widest of several such stretches. But to count as hyperbolic it has to be larger in size than ε₂ in both, and no such range is 0.05 eV wide. Within that stretch it comes nearest at 5.67 eV, where ε is −1.2 + 5.3i at 39° from a and 1.1 + 4.7i at 34° from c."]}, "run_times": {"this_property": ["r²SCAN+rVV10 single point with independent-particle optics (9 atoms, 288 k-points, 141 bands, k·p interpolation between the k-points): 59 s on 16 vCPUs (Intel Xeon)."]}}